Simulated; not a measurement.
{"formula": "CuGaOS", "space_group": "P2_1/c", "property": "point defect", "of": {"defect": "O vacancy"}, "method": {"name": "DD-RSH-CAM supercell at one k-point, with the atoms held where r²SCAN left them after a search in PBEsol, and corrected for its size", "program": "VASP 6.6.1, with our DFT code for the band gap and the permittivities, and pydefect 0.10.1 for the correction", "known_error": "Seven anion vacancies' levels were 0.2 eV from measured ones on average."}, "notes": ["Those differ slightly, which adds to the error of any difference between the runs, and can by itself fail a check.", "The remaining notes are on the crystal's structure and ground state.", "r²SCAN puts Cu's and Ag's filled d levels too high, so such a compound's gap is typically 0.6 to 1.1 eV too narrow, and can close."], "caution": "Some of these results are doubtful; see the notes after them.", "structure": {"cell": {"a": 8.685, "b": 5.255, "c": 5.884, "beta": 86.36}, "sites": [["Cu", "4e", 0.0231, 0.2452, 0.4938], ["Ga", "4e", 0.3911, 0.0846, 0.6725], ["O", "4e", 0.468, 0.1907, 0.3785], ["S", "4e", 0.1461, 0.5139, 0.2384]], "relaxed_in": "r²SCAN", "starting_structure": "a calculated one from the Open Quantum Materials Database"}, "values": {"host_band_gap_eV": 2.11, "stable_charges": [0, -1], "transition_levels": [{"charges": "0/-1", "above_valence_band_eV": 1.91, "below_conduction_band_eV": 0.2}]}, "ground_state": {"method": "r²SCAN", "program": "our DFT code", "energy_above_hull_meV_per_atom": 90, "magnetic_order": "none"}, "notes_on_the_results": {"notes": ["Charges from +2 to −2 were calculated, in a supercell of 64 atoms whose images lie 10.5 Å apart. There, at one mean-value k-point, away from Γ, VASP relaxed twelve defect structures with PBEsol, and then, with r²SCAN, the best at each charge that the defect held. A relaxation stops, often at its first step in the second functional, once it is predicted to gain under 4 meV more in the first or 8 meV in the second, and that gain is counted. One that runs out of steps may have up to 50 meV left. The size correction (after Kumagai and Oba) uses a static permittivity of 8.4 to 11.0 by axis, from our DFT code's perturbation theory with r²SCAN. That functional gives this crystal a direct gap of only 0.44 eV, so the permittivity is a rough one, from a coarse k-mesh that avoids the points of high symmetry.", "VASP then ran DD-RSH-CAM on three of the defect's structures and on the perfect cell, with the atoms held. Those are the states that were stable in r²SCAN or might become so, and the hybrid hasn't tested any other charge. The valence-band top is the perfect cell's highest level, moved by r²SCAN's step from its k-point to the true top, and the gap of 2.1 eV is DD-RSH-CAM's by our DFT code. DD-RSH-CAM's share of exact exchange falls from 100% at short range to 16% at long range, which is the inverse of the crystal's electronic permittivity, and is half way between at 0.4 Å. In our tests DD-RSH-CAM gives Cu₂O its measured gap, but makes those of CuCl, CuBr and CuI 0.5 to 0.8 eV too wide.", "As the Fermi level rises through the gap, the defect's charge goes from 0 to −1. (0/−1) lies 1.91 eV above the valence-band top and 0.20 eV below the conduction-band bottom. No positive state was found to be stable in the gap.", "Counting from the valence-band top, the study from r²SCAN's energies, in HSE06's gap of 1.3 eV, has (0/−1) at 1.22 eV. That puts (0/−1) 0.12 eV below HSE06's conduction-band bottom.", "At a charge of 0, its 3 nearest Ga (at first 1.85 to 1.91 Å away) move by 0.1 to 0.4 Å inwards. At a charge of −1, with one unpaired electron and 49% of the atoms' spin on two Ga, its 3 nearest Ga (at first 1.85 to 1.91 Å away) move by 0.2 to 0.5 Å inwards.", "At a charge of 0, DD-RSH-CAM leaves a force of 0.9 eV/Å, net of any in the perfect cell, on an atom, so that state might gain up to some tenths of an eV by relaxing."]}, "run_times": {"this_property": ["Our DFT code, r²SCAN DFPT permittivity and Born charges with their ground state (16 atoms, 150 k-points, further k-points of its own for the field's response): 2.3 min on 16 vCPUs (AMD EPYC).", "Our DFT code, RPA@r²SCAN dielectric matrix at one q-point with its ground state (16 atoms, 2 k-points, 1,118 empty bands, 150 eV screening cutoff): 47 s on 16 vCPUs (Intel Xeon).", "Our DFT code, DD-RSH-CAM single point (16 atoms, 75 k-points): 3.2 min on 16 vCPUs (Intel Xeon).", "Our DFT code, r²SCAN single point (16 atoms, 36 k-points): 6 s on 4 vCPUs (AMD EPYC 9R45).", "Our DFT code, HSE06 single point (16 atoms, 75 k-points): 1.7 min on 16 vCPUs (Intel Xeon).", "Our DFT code, r²SCAN single point with band energies (16 atoms, 80 k-points, bands at 4 k-points): 20 s on 4 vCPUs (Intel Xeon).", "Our DFT code, r²SCAN DFPT permittivity and Born charges with their ground state (16 atoms, 32 k-points): 90 s on 16 vCPUs (AMD EPYC).", "Our DFT code, r²SCAN DFPT Γ-point phonons with their ground state (16 atoms, 32 k-points): 19 min on 16 vCPUs (Intel Xeon).", "pydefect, finite-size charge corrections, 13 runs: 2 to 5 s each on 4 vCPUs, summing to 36 s.", "Its runs, timed or not, include those on the perfect crystal, and the semilocal search for the defect's structures."]}}